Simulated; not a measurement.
{"formula": "Hf3GeO8", "space_group": "I-42m", "property": "Raman spectrum", "method": {"name": "harmonic modes at Γ, from force constants, Born charges and Raman tensors by perturbation theory in r²SCAN, with Placzek's formula for a powder's areas at 532 nm and 300 K, off resonance", "program": "The DFT code, with our own scripts for the modes, their symmetries and their areas", "known_error": "In our tests on 40 insulators, half of 110 measured Raman lines were met within 1.4%, and nine in ten within 7%; the line of largest area was the one that is measured strongest in 8 of 10 crystals (whose spectra we took from memory), and no efficiency was set against a measured one."}, "notes": ["Strongest means of largest area. Widths aren't calculated, and a narrow line may stand taller.", "Only a few kinds of bond are examined in naming a mode's motion, so it may also stretch others.", "The values leave out spin–orbit coupling.", "The remaining notes are on the crystal's structure and ground state.", "The gap in r²SCAN is typically 20 to 30% too narrow, by our tests."], "caution": "Some of these results are doubtful; see the notes after them.", "structure": {"cell": {"a": 4.984, "c": 10.442}, "sites": [["Hf", "2a", 0, 0, 0], ["Hf", "4d", 0, 0.5, 0.25], ["Ge", "2b", 0, 0, 0.5], ["O", "8i", 0.1966, 0.1966, 0.1599], ["O", "8i", 0.2148, 0.2148, 0.4113]], "relaxed_in": "r²SCAN", "starting_structure": "a calculated one from the Materials Project"}, "values": {"lines_allowed_by_symmetry": 22, "strongest_line_cm-1": 343, "strongest_line_percent_of_area": 22, "strongest_line_efficiency_1e-9_per_cm_per_sr": 88, "total_efficiency_1e-9_per_cm_per_sr": 410, "lines": [{"frequency_cm-1": 89, "symmetry": "B1", "area_percent_of_strongest": 8, "kinetic_energy_and_motion": "Hf 91%"}, {"frequency_cm-1": 110, "symmetry": "E", "area_percent_of_strongest": 1, "kinetic_energy_and_motion": "Hf 72%, O 23%"}, {"frequency_cm-1": 174, "symmetry": "B2", "area_percent_of_strongest": 3, "kinetic_energy_and_motion": "Hf 49%, Ge 44%"}, {"frequency_cm-1": 191, "symmetry": "E", "area_percent_of_strongest": 3, "kinetic_energy_and_motion": "Hf 55%, O 43%"}, {"frequency_cm-1": 201, "symmetry": "E", "area_percent_of_strongest": 5, "kinetic_energy_and_motion": "Hf 70%, O 30%"}, {"frequency_cm-1": 234, "symmetry": "E", "area_percent_of_strongest": 4, "kinetic_energy_and_motion": "Ge 56%, O 26%, Hf 18%"}, {"frequency_cm-1": 237, "symmetry": "B2", "area_percent_of_strongest": 12, "kinetic_energy_and_motion": "Hf 66%, Ge 21%"}, {"frequency_cm-1": 268, "symmetry": "B2", "area_percent_of_strongest": 1, "kinetic_energy_and_motion": "O 88%"}, {"frequency_cm-1": 343, "symmetry": "A1", "area_percent_of_strongest": 100, "kinetic_energy_and_motion": "O 100%"}, {"frequency_cm-1": 349, "symmetry": "B1", "area_percent_of_strongest": 17, "kinetic_energy_and_motion": "O 92%; bends GeO₄ groups"}, {"frequency_cm-1": 370, "symmetry": "A1", "area_percent_of_strongest": 39, "kinetic_energy_and_motion": "O 100%; stretches Hf–O"}, {"frequency_cm-1": 383, "symmetry": "E", "area_percent_of_strongest": 9, "kinetic_energy_and_motion": "O 95%; turns GeO₄ groups"}, {"frequency_cm-1": 425, "symmetry": "E", "area_percent_of_strongest": 7, "kinetic_energy_and_motion": "O 86%; bends GeO₄ groups"}, {"frequency_cm-1": 482, "symmetry": "B2", "area_percent_of_strongest": 14, "kinetic_energy_and_motion": "O 86%; stretches Hf–O"}, {"frequency_cm-1": 508, "symmetry": "E", "area_percent_of_strongest": 28, "kinetic_energy_and_motion": "O 97%; stretches Hf–O"}, {"frequency_cm-1": 568, "symmetry": "E", "area_percent_of_strongest": 60, "kinetic_energy_and_motion": "O 92%; stretches Hf–O"}, {"frequency_cm-1": 571, "symmetry": "B2", "area_percent_of_strongest": 34, "kinetic_energy_and_motion": "O 97%; stretches Hf–O"}, {"frequency_cm-1": 615, "symmetry": "B1", "area_percent_of_strongest": 15, "kinetic_energy_and_motion": "O 99%; stretches Hf–O"}, {"frequency_cm-1": 670, "symmetry": "A1", "area_percent_of_strongest": 6, "kinetic_energy_and_motion": "O 100%; stretches Hf–O"}, {"frequency_cm-1": 732, "symmetry": "B2", "area_percent_of_strongest": 6, "kinetic_energy_and_motion": "O 91%; stretches Ge–O antisymmetrically"}, {"frequency_cm-1": 760, "symmetry": "E", "area_percent_of_strongest": 2, "kinetic_energy_and_motion": "O 91%; stretches Ge–O antisymmetrically"}, {"frequency_cm-1": 771, "symmetry": "A1", "area_percent_of_strongest": 91, "kinetic_energy_and_motion": "O 100%; stretches Ge–O symmetrically"}], "optical_modes_by_where_symmetry_allows_them": {"Raman": "4A1 + 3B1", "Raman and infrared": "6B2 + 9E", "neither Raman nor infrared": "2A2"}, "mean_electronic_permittivity": 4.52}, "ground_state": {"method": "r²SCAN", "program": "dft", "energy_above_hull_meV_per_atom": 12, "magnetic_order": "none"}, "notes_on_the_results": {"notes": ["The line at 771 cm⁻¹ is 91% as strong as the strongest, so a small error could make them change places.", "In the vibration at 343 cm⁻¹, with the largest move of an atom taken as 0.1 Å, the first-order changes of length include +0.02 Å for Ge–O (1.77 Å long) and −0.02 to +0.05 Å for Hf–O (2.03 to 2.21 Å long, and changing most at 2.21).", "Polar modes are given at their transverse frequencies, with only the Raman area that is scattered within about 15 cm⁻¹ of those. Their longitudinal and oblique waves scatter at other frequencies, up to 795 cm⁻¹, and are left out of the lines, the total and the shares.", "A separate calculation of its harmonic spectrum, by frozen waves, found no imaginary mode at its own wavevectors."]}, "run_times": {"this_property": ["r²SCAN DFPT Γ-point phonons, permittivity and Born charges with their ground state (12 atoms, 75 k-points, further k-points of its own for the field's response): 65 s on 4 vCPUs (Intel Xeon 6975P-C).", "r²SCAN DFPT Raman tensors and χ⁽²⁾ with their ground state (12 atoms, 4×4×4 k-mesh, further k-points of its own for the field's response): 21 s on 16 vCPUs (AMD EPYC).", "Together these used 9.9 vCPU-minutes."]}}